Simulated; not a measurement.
{"formula": "LiSr3In2", "space_group": "P-3m1", "property": "magnetic ground state among collinear orders", "method": {"name": "r²SCAN", "program": "dft", "known_error": "On metals with no moment on V to Ni or in an f shell in our tests, it told rightly whether a magnet has a net moment or is an antiferromagnet in 4 of 7, gave moments to 7 of 18 that have no magnetic order, and made weak magnets' moments several times too large. Its competing phases and elements may have used any of our builds. Put on one zero, their energies agreed within 0.13 meV per atom in nine of ten, but about one magnetic run in fifty ended in another state."}, "notes": ["The moments are spins alone, and a site's is that within a sphere whose radius is about 0.4 of its atom's shortest bond.", "A label such as In1 counts that element's sites, in the structure's order."], "caution": "Some of these results are doubtful; see the notes after them.", "values": {"magnetic_order": "ferrimagnetic", "kind_of_order_is_decided_in_this_method": false, "net_moment_μB_per_formula_unit": 0.05, "magnetisation_T": 0.003, "site_moments_μB": {"In1": -0.04, "In2": -0.08, "In3": 0.09}, "spin_polarisation_at_fermi_level_percent": -16, "list_of_orders": [{"order": "weak moments", "energy_meV_per_magnetic_atom": 0}, {"order": "no moments", "energy_meV_per_magnetic_atom": 6.1}]}, "structure": {"cell": {"a": 5.783, "c": 14.183}, "sites": [["Li", "2d", "1/3", "2/3", 0.169], ["Sr", "2c", 0, 0, 0.2539], ["Sr", "2d", "1/3", "2/3", 0.4215], ["Sr", "2d", "1/3", "2/3", 0.9182], ["In", "1a", 0, 0, 0], ["In", "1b", 0, 0, 0.5], ["In", "2d", "1/3", "2/3", 0.6722]], "relaxed_in": "r²SCAN", "starting_structure": "a calculated one from the Alexandria database"}, "ground_state": {"method": "r²SCAN", "program": "dft", "energy_above_hull_meV_per_atom": 15}, "notes_on_the_results": {"notes": ["By their coarse meshes of k-points, the list's energies can be several meV off.", "The polarisation is averaged over about 0.1 eV, and is negative since it favours the minority spin.", "The magnetic order is undecided, since the lowest states are too close to rank with confidence. The values are for one of them. Spins are opposed in all of the In2–In3 pairs at 4.14 Å and in none of the In2–In2 pairs at 5.78 Å. DFT often gives a metal weak moments that the real one lacks, so this one's may not be real.", "This is the lowest state found from 11 collinear starts. The list's distances and energies, per magnetic atom, are from rougher runs with fewer k-points, on the structure relaxed from parallel spins. With the full k-points, and relaxed only where that promised a gain, the best other state whose large spins aren't parallel, which has no moments, lies 0.3 meV per magnetic atom higher. The atoms that count as magnetic here are 3/4 of the In."]}}